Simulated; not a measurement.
{"subject": "Segregation of Ru in place of Ni to the (111) twin boundary of NiSi (MnP type)", "series": ["Guests in place of Ni at the (111) twin boundary of NiSi (MnP type), in which the guest changes", "Ru in place of Ni at the grain boundaries of NiSi (MnP type), in which the boundary changes"], "method": "Plane-wave PAW r²SCAN, at a cutoff of 480 eV, with no spin–orbit coupling, zero-point energy or entropy. The periodic cell has 240 sites and one guest for every 1.14 nm² of the boundary, 10.1 Å from its images. Its size is fixed, and its second boundary, whose atoms are held, is 12.7 Å away. The learned potential PET-MAD proposed forms at the boundary from 43 starts. r²SCAN relaxed 6 of those forms, mostly the likeliest to be lowest. The perfect crystal, in a cell of 96 sites, was searched likewise. Throughout, the perfect crystal included, the guest replaces one Ni atom. It may prefer another sort of site, which isn't compared here. A guest beside a vacancy wasn't tried, and a large one may lie lower there. Relaxations ran to 0.015 eV/Å, looser than the program's default, on 4 k-points with a Gaussian smearing of 0.25 eV. Each energy is a single point on 21 k-points, at a smearing of 0.15 eV, with a search for lower electronic states, extrapolated to no smearing. In those the program solves a few k-points and interpolates to the rest, which isn't its default, and the search's trials take a coarser mesh. The other cells' meshes are about as dense. The other methods are such single points on r²SCAN's lowest structures, scaled to their own volume of NiSi: PBEsol (360 eV, lengths × 0.9978) and RPBE (360 eV, lengths × 1.0162). Neighbours are an element's atoms up to 1.25 times as far as its nearest. A Bader charge is left out where the program warned that the basins are ill-defined. A segregation energy is a form's energy less that of the guest's lowest form in the perfect crystal, so a negative one means that the boundary binds it. Whether the guest would dissolve or precipitate isn't tested.", "known_errors": "In our tests on 6 cases in conducting compounds, twice the area moved the lowest segregation energy by 0.03 eV on average (3% of the mean size, and at most 0.05 eV), and the change in the work of separation by 0.02 eV on average (2% of the mean size, and at most 0.03 eV). Harder searches on other potentials found a form over 0.05 eV lower, in the bulk or at the boundary, in 1 of 20 random cases, and on the faces in 1 of 20. The wider cells were of NiAl, RuAl and TiN, the searches were in those, ZrN and TaN, and neither had a silicide or an antisite.", "lab_check": "Too few measurements could be compared to pass or fail our segregation energies in conducting compounds. Against the only one, a loosely measured free energy in NiAl, r²SCAN bound the guest too strongly, by 438% of the measured size.", "clean_boundary": {"method": "r²SCAN", "crystal": "MnP type", "disorientation_deg": 83.43, "energy_J_m2": 0.748, "excess_volume_A": 0.21, "work_of_separation_J_m2": 3.09, "roomiest_hole_radius_A": 2.15, "roomiest_hole_radius_in_the_bulk_A": 1.93, "repeat_in_coincidence_cells": 1, "found_by": "A search of 1,863 trials on interatomic potentials, ranked by the learned PET-MAD, varied the grains' slide, the boundary's number of atoms and its repeat, at the crystal's composition. r²SCAN relaxed the lowest candidates, and this is the lowest of those that ended soundly, or the simplest that ties with it."}, "in_the_perfect_crystal": [{"form": "in place of Ni", "r²SCAN": {"site_without_the_guest": {"neighbours": "6 Si at a mean 2.34 Å and 4 Ni at a mean 2.67 Å", "Voronoi_volume_A3": 11.5}, "guest_to_neighbours_A": {"Si": [2.31, 2.35, 2.35, 2.4, 2.41, 2.41], "Ni": [2.68, 2.7, 2.75, 2.75, 3.35]}, "guest_Voronoi_volume_A3": 12.0, "largest_move_of_the_host_A": 0.07, "guest_Bader_charge_e": -1.09}}], "at_the_boundary": [{"form": "in place of Ni, on the plane (the roomiest site)", "such_places_per_nm2": 2.63, "r²SCAN": {"site_without_the_guest": {"neighbours": "6 Si at a mean 2.43 Å and 5 Ni at a mean 2.81 Å", "Voronoi_volume_A3": 12.9}, "guest_to_neighbours_A": {"Si": [2.4, 2.4, 2.4, 2.4, 2.56, 2.56], "Ni": [2.77, 2.81, 2.81, 2.9, 2.9]}, "guest_Voronoi_volume_A3": 13.4, "largest_move_of_the_host_A": 0.08, "guest_Bader_charge_e": -0.73, "segregation_energy_eV": -0.33}}, {"form": "in place of Ni, 2.5 Å from the plane", "such_places_per_nm2": 5.25, "r²SCAN": {"site_without_the_guest": {"neighbours": "6 Si at a mean 2.33 Å and 4 Ni at a mean 2.73 Å", "Voronoi_volume_A3": 11.6}, "guest_to_neighbours_A": {"Si": [2.29, 2.34, 2.37, 2.4, 2.41, 2.42], "Ni": [2.7, 2.71, 2.77, 2.88, 3.19]}, "guest_Voronoi_volume_A3": 12.2, "largest_move_of_the_host_A": 0.1, "segregation_energy_eV": 0.09}}, {"form": "in place of Ni, 2.8 Å from the plane (the tightest site)", "such_places_per_nm2": 5.25, "r²SCAN": {"site_without_the_guest": {"neighbours": "6 Si at a mean 2.33 Å and 4 Ni at a mean 2.67 Å", "Voronoi_volume_A3": 11.3}, "guest_to_neighbours_A": {"Si": [2.32, 2.32, 2.35, 2.37, 2.41, 2.41], "Ni": [2.65, 2.72, 2.75, 2.78, 3.23]}, "guest_Voronoi_volume_A3": 12.0, "largest_move_of_the_host_A": 0.09, "segregation_energy_eV": 0.17}}, {"form": "in place of Ni, 1.3 Å from the plane", "such_places_per_nm2": 5.25, "r²SCAN": {"site_without_the_guest": {"neighbours": "5 Si at a mean 2.29 Å and 5 Ni at a mean 2.76 Å", "Voronoi_volume_A3": 11.9}, "guest_to_neighbours_A": {"Si": [2.31, 2.31, 2.36, 2.4, 2.41], "Ni": [2.66, 2.67, 2.73, 2.77, 3.14]}, "guest_Voronoi_volume_A3": 12.9, "largest_move_of_the_host_A": 0.13, "guest_Bader_charge_e": -0.99, "segregation_energy_eV": 0.27}}, {"form": "in place of Ni, on the plane", "such_places_per_nm2": 2.63, "r²SCAN": {"site_without_the_guest": {"neighbours": "6 Si at a mean 2.31 Å and 5 Ni at a mean 2.93 Å", "Voronoi_volume_A3": 11.6}, "guest_to_neighbours_A": {"Si": [2.33, 2.33, 2.39, 2.39, 2.39, 2.39], "Ni": [2.72, 2.78, 2.78, 3.17, 3.17]}, "guest_Voronoi_volume_A3": 12.5, "largest_move_of_the_host_A": 0.11, "guest_Bader_charge_e": -1.18, "segregation_energy_eV": 0.29}}, {"form": "in place of Ni, 1.6 Å from the plane", "such_places_per_nm2": 5.25, "r²SCAN": {"site_without_the_guest": {"neighbours": "5 Si at a mean 2.33 Å and 5 Ni at a mean 2.75 Å", "Voronoi_volume_A3": 12.7}, "guest_to_neighbours_A": {"Si": [2.36, 2.38, 2.38, 2.39, 2.39], "Ni": [2.68, 2.7, 2.71, 2.79, 2.97]}, "guest_Voronoi_volume_A3": 13.3, "largest_move_of_the_host_A": 0.09, "segregation_energy_eV": 0.3}}], "lowest_form": {"segregation_energy_eV": {"r²SCAN": -0.33, "PBEsol": -0.35, "RPBE": -0.24}, "agreement": "The methods agree on the sign. In r²SCAN, PBEsol and RPBE the boundary binds the guest. They span 0.11 eV, or 31% of the largest."}, "cohesion": {"method": "The cell is parted at the weakest cut that was found for the clean boundary (others may be as weak) by 13 Å of vacuum, with a dipole correction, and relaxed. The change in the work of separation is the guest's energy on the faces less that in its lowest form at the boundary (Rice and Wang's measure), so a positive one strengthens it and a negative one embrittles it. This is ideal brittle parting, with no plasticity, and it matters only as far as the guest gathers there. r²SCAN relaxed 9 of the potential's forms on the faces.", "lab_check": "Too few measurements could be compared to pass or fail our changes to cohesion in conducting compounds. r²SCAN had the right sign for 0 of 2 guests that mechanical tests find to strengthen NiAl's boundaries, or for 2 of 2 with the guest left where the cut finds it. No other compound was checked.", "with_the_guest_in_its_lowest_form_on_or_just_under_either_face": {"form": "in place of Ni, 1.4 Å beneath the outermost plane of a face that ends in Ni and Si", "r²SCAN": {"site_without_the_guest": {"neighbours": "6 Si at a mean 2.34 Å and 4 Ni at a mean 2.70 Å", "Voronoi_volume_A3": 11.6}, "guest_to_neighbours_A": {"Si": [2.3, 2.33, 2.35, 2.36, 2.38, 2.54], "Ni": [2.7, 2.72, 2.77, 2.91]}, "guest_Voronoi_volume_A3": 12.4, "largest_move_of_the_host_A": 0.31, "guest_Bader_charge_e": -1.1, "change_in_work_function_eV": -0.07, "segregation_energy_eV": -0.09}, "change_in_work_of_separation_eV_per_guest": {"r²SCAN": 0.23, "PBEsol": 0.29, "RPBE": 0.19}, "at_this_coverage": {"r²SCAN": {"J_m2": 0.03, "percent_of_the_clean_work": 1.0}}, "agreement": "The methods agree on the sign. In r²SCAN, PBEsol and RPBE it raises the work of separation of the boundary. They span 0.10 eV, or 34% of the largest."}, "with_the_guest_left_where_that_cut_finds_it": {"form": "in place of Ni, in the outermost plane of a face that ends in Ni", "r²SCAN": {"site_without_the_guest": {"neighbours": "3 Si at a mean 2.22 Å and 4 Ni at a mean 2.64 Å"}, "guest_to_neighbours_A": {"Si": [2.27, 2.27, 2.32], "Ni": [2.62, 2.64, 2.85, 2.99]}, "largest_move_of_the_host_A": 0.11, "guest_Bader_charge_e": -0.92, "change_in_work_function_eV": -0.08, "segregation_energy_eV": 0.59}, "change_in_work_of_separation_eV_per_guest": {"r²SCAN": 0.92, "PBEsol": 0.98, "RPBE": 0.87}, "at_this_coverage": {"r²SCAN": {"J_m2": 0.13, "percent_of_the_clean_work": 4.2}}, "agreement": "The methods agree on the sign. In r²SCAN, PBEsol and RPBE it raises the work of this parting, which isn't the easiest. They span 0.11 eV, or 11% of the largest."}}, "structure": {"about": "The lowest form at the boundary, relaxed in r²SCAN, in Å, from the guest outwards. The boundary is normal to z.", "cell": [[10.385, 6.233, 0.0], [-7.94, 6.233, 0.0], [0.0, 0.0, 25.423]], "atoms": "Ru 0.00 0.00 0.00; Si -1.46 0.95 1.65; Si -1.46 0.95 -1.65; Si 0.08 -2.01 1.31; Si 0.08 -2.01 -1.31; Si 2.27 0.28 1.15; Si 2.27 0.28 -1.15; Ni -1.04 2.57 0.00; Ni -2.15 -1.26 -1.29; Ni -2.15 -1.27 1.29; Ni 0.78 1.26 -2.49; Ni 0.78 1.26 2.49; Ni 1.74 -1.25 -2.76; Ni 1.75 -1.25 2.76; Si 0.68 3.24 1.33; Si 0.68 3.24 -1.33; Ni 0.85 -3.77 0.00; Si -3.87 0.28 -1.13; Si -3.87 0.28 1.13; Ni 2.92 2.48 -1.54; Ni 2.92 2.48 1.54; Si 2.53 -2.98 -1.33; Si 2.53 -2.99 1.33; Si -2.09 -0.90 -3.51; Si -2.09 -0.90 3.51; Si 0.34 -0.26 -4.25; Si 0.34 -0.26 4.25; Ni -1.36 -3.77 -1.56; Ni -1.36 -3.77 1.56; Ni -3.19 2.48 1.56; Ni -3.19 2.48 -1.56; Ni 3.98 -1.27 1.30; Ni 3.98 -1.27 -1.30; Ni -0.38 -2.42 3.67; Ni -1.38 1.27 -4.00; Ni -1.38 1.27 4.00; Ni -0.38 -2.42 -3.68; Si -1.75 4.30 -1.31; Si -1.76 4.30 1.31; Si -3.58 -2.98 -1.33; Si -3.58 -2.98 1.33; Si 0.04 3.00 -3.89; Si 0.04 3.00 3.89; Si 2.51 2.03 3.81; Si 2.51 2.03 -3.81; Si 4.66 0.94 -1.66; Si 4.66 0.94 1.66; Ni -4.36 -1.24 2.76; Ni -4.36 -1.24 -2.76; Si 1.87 -3.22 -3.89; Si 1.87 -3.22 3.89; Si 4.02 -0.89 -3.51; Si 4.02 -0.89 3.51; Ni 2.14 4.95 1.30; Ni 2.14 4.95 -1.30; Si -3.61 2.03 -3.81; Si -3.61 2.03 3.81; Ni 2.61 0.03 -4.99; Ni 2.61 0.03 4.99; Ni -0.08 4.98 2.77; Ni -0.08 4.98 -2.77; Ni 5.12 2.51 0.00; Ni -2.21 3.82 3.67; Ni -2.21 3.82 -3.67; Si -1.77 -4.20 -3.82; Si -1.77 -4.20 3.82; Ni -5.34 1.27 -2.49; Ni -5.34 1.27 2.49; Ni 6.06 -0.01 0.00; Ni -3.50 0.03 -4.99; Ni -3.50 0.03 4.99; Ni -6.17 -0.04 0.00; Ni -2.52 -2.46 -5.25; Ni -2.52 -2.46 5.25; Ni 4.74 1.27 4.01; Ni 4.74 1.27 -4.01; Si -0.26 -2.15 -5.96; Si -0.26 -2.15 5.96; Ni 0.46 -4.97 -4.00; Ni 0.46 -4.97 4.00; Si -6.02 -1.96 -1.30; Si -6.02 -1.96 1.30; Ni 0.47 0.02 -6.54; Ni 0.47 0.02 6.54; Ni 3.90 3.81 3.67; Ni 3.90 3.81 -3.67; Si -4.24 -3.21 -3.89; Si -4.24 -3.21 3.89; Si -1.78 0.78 6.32; Si -1.78 0.78 -6.32; Ni 1.75 3.77 -5.24; Ni 1.75 3.77 5.24; Ni -0.39 2.55 -6.17; Ni -0.39 2.55 6.17; Si 2.18 5.33 3.51; Si 2.18 5.33 -3.51; Ni 3.58 -2.46 -5.24; Ni 3.58 -2.46 5.24; Si 1.87 1.78 -6.39; Si 1.87 1.78 6.39; Si -5.76 -0.26 4.25; Si -5.76 -0.26 -4.25; Si 2.18 -1.51 -6.75; Si 2.18 -1.51 6.76; Ni 1.44 -3.68 -6.18; Ni 1.44 -3.69 6.18; Ni 6.88 1.27 -2.49; Ni 6.88 1.27 2.49; Si -2.10 4.08 5.96; Si -2.10 4.08 -5.96; Si 4.33 0.79 -6.32; Si 4.33 0.79 6.32; Si 6.46 -0.26 -4.25; Si 6.46 -0.26 4.25; Ni -1.67 -1.21 7.47; Ni -1.67 -1.21 -7.47; Si -7.56 0.92 1.66; Si -7.57 0.92 -1.66; Si -4.24 1.78 -6.39; Si -4.24 1.78 6.40; Si -3.93 -1.52 -6.76; Si -3.93 -1.52 6.76; Si -2.41 -4.45 -6.40; Si -2.41 -4.45 6.40; Si 0.35 4.72 -6.75; Si 0.35 4.72 6.75; Si 0.05 -5.45 6.32; Si 0.05 -5.45 -6.32; Si 8.34 0.26 1.13; Si 8.34 0.26 -1.13; Ni -2.52 2.53 7.72; Ni -2.52 2.53 -7.72; Ni -0.69 -3.70 -7.72; Ni -0.69 -3.70 7.72; Ni -5.63 0.01 6.54; Ni -5.63 0.01 -6.54; Ni 4.44 -1.21 7.47; Ni 4.44 -1.21 -7.47; Ni 5.72 2.55 -6.18; Ni 5.72 2.55 6.18; Si 0.05 -0.45 8.82; Si 0.05 -0.45 -8.82; Ni 3.59 2.53 7.72; Ni 3.59 2.53 -7.72; Si -0.26 2.82 -8.46; Ni 1.46 1.30 8.71; Si -0.26 2.82 8.46; Ni 1.46 1.30 -8.71; Si -6.37 -2.15 5.96; Si -6.37 -2.15 -5.96; Si -2.42 0.53 -8.90; Si -2.42 0.53 8.90; Si 1.57 -3.41 -8.46; Si 1.57 -3.41 8.47; Ni 6.58 0.01 -6.54; Ni 6.58 0.01 6.54; Ni 2.61 5.02 -7.47; Ni 2.61 5.02 7.47; Ni 2.30 -1.25 -9.04; Ni 2.30 -1.25 9.04; Si 3.69 0.54 -8.90; Si 3.69 0.53 8.90; Si -2.10 -2.77 -9.21; Si -2.10 -2.77 9.21; Ni -3.81 -1.25 -9.04; Ni -3.81 -1.25 9.04; Ni -4.65 1.30 8.71; Ni -4.65 1.30 -8.71; Ni 8.71 0.03 -5.00; Ni 8.72 0.03 5.00; Si 2.18 3.46 -9.21; Si 2.18 3.46 9.21; Si -4.54 -3.41 -8.46; Si -4.54 -3.41 8.46; Ni 0.18 -2.42 -9.95; Ni 0.18 -2.42 9.95; Ni -0.68 1.30 10.23; Ni -0.68 1.30 -10.23; Ni 0.47 4.98 -9.04; Ni 0.47 4.98 9.04; Ni -2.82 -4.94 -8.71; Ni -2.82 -4.94 8.71; Si 4.01 -2.77 -9.21; Si 4.01 -2.77 9.21; Si -0.59 -5.70 -8.90; Si -0.58 -5.70 8.90; Si -6.06 -0.45 8.82; Si -6.06 -0.45 -8.82; Si 6.15 -0.45 8.82; Si 6.15 -0.45 -8.82; Ni -1.66 3.81 -9.96; Ni -1.66 3.81 9.96; Si 1.54 1.63 11.06; Si 1.54 1.63 -11.06; Si -0.61 -0.68 -11.38; Si -0.61 -0.68 11.38; Ni -2.83 0.09 -11.16; Ni -2.83 0.09 11.16; Ni 3.28 0.09 -11.16; Ni 3.28 0.09 11.16; Ni 5.43 1.30 10.23; Ni 5.43 1.30 -10.23; Si 1.84 -1.70 -11.41; Si 1.84 -1.70 11.41; Ni -5.93 -2.42 -9.95; Ni -5.93 -2.42 9.95; Ni -2.06 -2.39 -11.41; Ni -2.06 -2.39 11.41; Si -2.16 2.29 -11.58; Si -2.16 2.29 11.58; Si -4.57 1.63 11.06; Si -4.57 1.63 -11.06; Si -0.32 -3.94 -11.58; Si -0.32 -3.94 11.58; Ni 2.22 3.84 -11.41; Ni 2.22 3.84 11.41; Si 0.01 4.53 -11.41; Si 0.01 4.53 11.41; Si -2.74 -4.60 11.06; Si -2.74 -4.60 -11.06; Si -4.27 -1.70 -11.41; Si -4.27 -1.70 11.41; Ni -6.79 1.30 10.23; Ni -6.79 1.30 -10.23; Ni 4.05 -2.39 -11.41; Ni 4.05 -2.39 11.41; Si 3.95 2.29 -11.58; Si 3.95 2.29 11.58; Si 5.50 -0.68 -11.38; Si 5.50 -0.68 11.38; Ni 1.08 0.07 -12.71; Ni 0.14 2.60 -12.71; Si -6.72 -0.68 -11.38; Si -6.72 -0.68 11.38; Ni 1.98 -3.63 -12.71; Ni -5.03 0.07 -12.71; Ni -4.13 -3.63 -12.71; Ni -8.94 0.09 -11.16; Ni -8.94 0.09 11.16; Ni 7.19 0.07 -12.71"}, "run_times": ["relaxations with the learned potential PET-MAD, which propose the guest's sites, 3 runs (96 to 240 atoms): 137 to 320 s each on 16 vCPUs (Intel Xeon).", "r²SCAN relaxation, 2 runs (96 atoms): 98 to 163 s each on 8 vCPUs (AMD EPYC).", "r²SCAN single point, with a search for lower electronic states, in the DFT code, 2 runs (96 atoms): 336 to 455 s each on 8 vCPUs (AMD EPYC).", "PBEsol stresses of the perfect crystal, for its lattice, in the DFT code (8 atoms): 54 s on 16 vCPUs (AMD EPYC).", "PBEsol single point, with a search for lower electronic states, in the DFT code, 2 runs (96 atoms): 165 to 250 s each on 8 vCPUs (AMD EPYC).", "RPBE stresses of the perfect crystal, for its lattice, in the DFT code (8 atoms): 49 s on 16 vCPUs (AMD EPYC).", "RPBE single point, with a search for lower electronic states, in the DFT code, 2 runs (96 atoms): 156 to 266 s each on 8 vCPUs (AMD EPYC).", "r²SCAN relaxation, 2 runs (240 atoms): 13 to 20 s each on one H200.", "r²SCAN relaxation, 7 runs (240 atoms): 161 to 233 s each on 16 vCPUs (AMD EPYC).", "r²SCAN single point, with a search for lower electronic states, in the DFT code, 4 runs (240 atoms): 59 to 123 s each on one H100.", "r²SCAN single point, with a search for lower electronic states, in the DFT code, 6 runs (240 atoms): 685 to 1,380 s each on 32 vCPUs (AMD EPYC, AMD EPYC 9755, Intel Xeon).", "PBEsol single point, with a search for lower electronic states, in the DFT code, 3 runs (240 atoms): 31 to 45 s each on one H100.", "PBEsol single point, with a search for lower electronic states, in the DFT code, 2 runs (240 atoms): 35 to 40 s each on one H200.", "RPBE single point, with a search for lower electronic states, in the DFT code, 3 runs (240 atoms): 32 to 51 s each on one H100.", "RPBE single point, with a search for lower electronic states, in the DFT code, 2 runs (240 atoms): 29 to 43 s each on one H200.", "r²SCAN relaxation, 11 runs (240 atoms): 16 to 25 s each on one H100.", "r²SCAN single point, with a search for lower electronic states, in the DFT code (240 atoms): 107 s on one H200."]}